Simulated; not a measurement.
{"series": "[CH3][N]1[SiH]2[N]([CH3])[C]12[CH3]* → cyclo[C(CH3)(NCH3)N(CH3)SiH]*, on the clean faces of conductors", "what_changes": "the face", "about": "These values are gathered from the members' own records, and the series may have further members that aren't given here. A pair of members is compared in the methods that have both. The methods disagree on it if two put it in opposite orders, each by more than any stated margin, and it's otherwise too close to tell if one is within that margin. Signs are counted likewise. A percentage is null where the mean size is within the margin. Agreement between methods doesn't show that they're right.", "quantities": [{"quantity": "the reaction's energy, in eV", "methods_and_checks": ["Plane-wave PAW DFT. rev-vdW-DF2 made the structures and vibrations, from starts that learned potentials proposed, and r²SCAN+rVV10, optB88-vdW and RPBE are single points on those structures. optB88-vdW is close kin to rev-vdW-DF2, so their agreement shows little, and RPBE has no dispersion, so it binds large fragments too weakly. A star marks what is adsorbed. Each fragment is alone in its cell on a clean face, where a film that grows is crowded and rough. Energies are electronic, with no zero-point energy unless they say so. Against 9 binding energies of H, O and small molecules on Ru, Rh and Ir, derived from measurements, the mean absolute error was 0.33 eV (29% of the mean size) in rev-vdW-DF2, 0.49 (43%) in r²SCAN+rVV10, 0.33 (29%) in optB88-vdW and 0.29 (25%) in RPBE. In rev-vdW-DF2, all of them were too strong. RPBE's error is mostly that of NH₃ and two alkanes, which it binds too weakly or not at all. In rev-vdW-DF2, 7 differences between them of over 0.2 eV (0.61 on average) were 25% off, and 100% had the right sign. So rev-vdW-DF2 missed our pass mark (0.2 eV and 25%, with differences under 50% off and 85% right in sign). Trends between faces are barely tested. No measured case had a halogen, a precursor or a large ligand, or was on Mo or a compound."], "members": [{"member": "Co(0001)", "rev-vdW-DF2": 0.91, "r²SCAN+rVV10": 1.07, "optB88-vdW": 0.98, "RPBE": 1.78}, {"member": "Ir(111)", "note": "[CH3][N]1[SiH]2[N]([CH3])[C]12[CH3]* has a pose 0.17 eV lower in rev-vdW-DF2 that counts as broken, though its Si–C distance is only 2.44 Å, so its energy depends on where a bond is taken to end. ", "rev-vdW-DF2": 0.4, "r²SCAN+rVV10": 0.39, "optB88-vdW": 0.45, "RPBE": 0.4}, {"member": "Ni(111)", "rev-vdW-DF2": 1.02, "r²SCAN+rVV10": 0.85, "optB88-vdW": 1.09, "RPBE": 1.78}, {"member": "NiSi(010)", "note": "[CH3][N]1[SiH]2[N]([CH3])[C]12[CH3]* has a pose 0.10 eV lower in rev-vdW-DF2 that counts as broken, though its Si–C distance is only 2.55 Å, so its energy depends on where a bond is taken to end.", "rev-vdW-DF2": 0.43, "r²SCAN+rVV10": 0.4, "optB88-vdW": 0.44, "RPBE": 0.38}], "agreement": {"margin": 0.05, "all methods but RPBE": {"on_each_member's_sign": {"agree": 4, "disagree": 0}, "on_each_pair's_order": {"agree": 4, "disagree": 1, "too_close_to_tell": 1}}, "all methods": {"on_each_member's_sign": {"agree": 4, "disagree": 0}, "on_each_pair's_order": {"agree": 4, "disagree": 1, "too_close_to_tell": 1}}, "r²SCAN+rVV10 against rev-vdW-DF2": {"on_each_member's_sign": {"agree": 4, "disagree": 0}, "on_each_pair's_order": {"agree": 4, "disagree": 1, "too_close_to_tell": 1}, "mean_difference": -0.0125, "mean_absolute_difference_as_percent_of_the_mean_size": 13.4, "mean_absolute_difference_in_changes_between_members_as_percent_of_their_mean_size": 43.2}, "optB88-vdW against rev-vdW-DF2": {"on_each_member's_sign": {"agree": 4, "disagree": 0}, "on_each_pair's_order": {"agree": 5, "disagree": 0, "too_close_to_tell": 1}, "mean_difference": 0.05, "mean_absolute_difference_as_percent_of_the_mean_size": 7.2, "mean_absolute_difference_in_changes_between_members_as_percent_of_their_mean_size": 8.5}, "RPBE against rev-vdW-DF2": {"on_each_member's_sign": {"agree": 4, "disagree": 0}, "on_each_pair's_order": {"agree": 4, "disagree": 0, "too_close_to_tell": 2}, "mean_difference": 0.395, "mean_absolute_difference_as_percent_of_the_mean_size": 60.9, "mean_absolute_difference_in_changes_between_members_as_percent_of_their_mean_size": 150.4}}}, {"quantity": "the barrier, as the rise from the reactants to the highest of them, the top and the products, in eV", "methods_and_checks": ["Plane-wave PAW DFT. rev-vdW-DF2 made the structures and vibrations, from starts that learned potentials proposed, and r²SCAN+rVV10, optB88-vdW and RPBE are single points on those structures. optB88-vdW is close kin to rev-vdW-DF2, so their agreement shows little, and RPBE has no dispersion, so it binds large fragments too weakly. A star marks what is adsorbed. Each fragment is alone in its cell on a clean face, where a film that grows is crowded and rough. Energies are electronic, with no zero-point energy unless they say so. Against 15 barriers of small molecules on Ru, Rh, Ir and NiAl, derived from measurements (three are those of functionals that match molecular beams, one of them RPBE), the mean absolute error was 0.41 eV (46% of the mean size) in rev-vdW-DF2, 0.50 (55%) in r²SCAN+rVV10, 0.35 (39%) in optB88-vdW and 0.16 (18%) in RPBE. On average rev-vdW-DF2 put the 7 from the gas 0.56 eV (77%) too low, the 5 splittings on the surface 0.29 eV (31%) too low and the 3 recombinations 0.28 eV (22%) too high. In rev-vdW-DF2, 29 differences between them of over 0.2 eV (0.87 on average) were 58% off, and 86% had the right sign. So rev-vdW-DF2 missed our pass mark (0.2 eV and 25%, with differences under 50% off and 85% right in sign). RPBE met it. Trends between faces are barely tested. No measured case had a halogen, a precursor or a large ligand, or was on Mo or a silicide."], "members": [{"member": "Co(0001)", "note": "On the lowest proposed path DFT couldn't converge this step's saddle, so the barrier is only an estimate, which may be too high or too low. Further bonds part past its top. On PET-MAD the molecule broke as it landed in 99 of 112 tries, so it probably also has a faster way to split than this one.", "r²SCAN+rVV10": 1.27, "optB88-vdW": 1.01, "RPBE": 1.89}, {"member": "Ir(111)", "note": "Further bonds part past its top. [CH3][N]1[SiH]2[N]([CH3])[C]12[CH3]* has a pose 0.17 eV lower in rev-vdW-DF2 that counts as broken, though its Si–C distance is only 2.44 Å, so its energy depends on where a bond is taken to end. On PET-MAD the molecule broke as it landed in 82 of 112 tries, so it probably also has a faster way to split than this one.", "rev-vdW-DF2": 0.4, "r²SCAN+rVV10": 0.39, "optB88-vdW": 0.45, "RPBE": 0.4}, {"member": "Ni(111)", "note": "On the lowest proposed path DFT couldn't converge this step's saddle, so the barrier is only an estimate, which may be too high or too low. On PET-MAD the molecule broke as it landed in 69 of 112 tries, so it probably also has a faster way to split than this one.", "rev-vdW-DF2": 1.02, "r²SCAN+rVV10": 0.85, "optB88-vdW": 1.09, "RPBE": 1.78}, {"member": "NiSi(010)", "note": "Further bonds part past its top. [CH3][N]1[SiH]2[N]([CH3])[C]12[CH3]* has a pose 0.10 eV lower in rev-vdW-DF2 that counts as broken, though its Si–C distance is only 2.55 Å, so its energy depends on where a bond is taken to end. On PET-MAD the molecule broke as it landed in 22 of 112 tries, so it probably also has a faster way to split than this one.", "rev-vdW-DF2": 0.43, "r²SCAN+rVV10": 0.43, "optB88-vdW": 0.44, "RPBE": 0.38}]}]}